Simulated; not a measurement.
{"formula": "ZrSn2F8", "space_group": "C2/m", "property": "Mössbauer parameters", "of": {"nucleus": "119Sn"}, "method": {"name": "r²SCAN+rVV10", "program": "dft", "known_error": "In our tests its isomer shifts missed 27 measured ones by 0.12 mm/s on average, and its splittings were typically a quarter off, and too large for tin(II)."}, "notes": ["The parameters are for atoms at rest. Velocities are for the γ ray of 23.87 keV. The splitting has the sign of eQVzz, for the excited level's tabulated quadrupole moment Q of −132 mb (Stone, IAEA, INDC(NDS)-0833, 2021).", "The isomer shift is against CaSnO₃ or SnO₂, from the density at the nucleus by a straight line that is fitted to the measured shifts of 27 sites. How well it ranks similar crystals hasn't been tested.", "Spin–orbit coupling is left out, which can move the gradients at and beside Sn. In our tests it moved some heavy elements' by next to nothing, and Bi's in Bi₂Se₃ by over half.", "The remaining notes are on the crystal's structure and ground state.", "The gap of a halide in r²SCAN+rVV10 is typically 25 to 35% too narrow, by our tests."], "structure": {"cell": {"a": 9.397, "b": 7.464, "c": 5.443, "beta": 105.57}, "sites": [["Zr", "2a", 0, 0, 0], ["Sn", "4i", 0.3627, 0, 0.6983], ["F", "4i", 0.1258, 0, 0.7521], ["F", "4i", 0.392, 0, 0.0919], ["F", "8j", 0.1265, 0.1933, 0.2102]], "relaxed_in": "r²SCAN+rVV10", "starting_structure": "a calculated one from the Alexandria database"}, "values": {"sites": {"Sn": {"isomer_shift_mm_per_s": 3.76, "quadrupole_splitting_mm_per_s": 1.94, "Vzz_1e21_V_per_m2": -23.4, "asymmetry": 0.17, "Vzz_axis": "towards a neighbouring F"}}}, "ground_state": {"method": "r²SCAN+rVV10", "program": "dft", "energy_above_hull_meV_per_atom": 50, "magnetic_order": "none"}, "notes_on_the_results": {"notes": ["By Löwdin's projections, Sn's valence shell holds 1.79 s and 1.06 p electrons, of which the p orbital along the axis of Vzz holds 0.48 electrons, and the two across it 0.29 each on average. These counts move charge from anions to cations, so they compare only between sites with like neighbours, and to about 0.03 electron. In our tests an imbalance of under 0.2 electron followed the gradient poorly. In a few test crystals an s electron was worth about +3.6 mm/s of shift, and a p electron −0.4."]}, "run_times": {"this_property": ["r²SCAN+rVV10 single point with electric field gradients (11 atoms, 216 k-points): 7 s on 16 vCPUs (AMD EPYC).", "r²SCAN+rVV10 single point (11 atoms, 216 k-points): 7 s on 16 vCPUs (AMD EPYC).", "Together these used 3.7 vCPU-minutes."]}}